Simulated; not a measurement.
{"formula": "Bi4Ge3O12", "space_group": "I-43d", "property": "the elastic constants, and the bulk, shear and Young's moduli, in a hybrid", "method": {"name": "small strains in a hybrid, starting from the crystal as relaxed in B3LYP", "program": "dft", "run_in": "B3LYP", "as_run": ["The DFT code strained the relaxed crystal in B3LYP. Its stresses are corrected for a coarse k-mesh by runs of r²SCAN."], "in_general": "The crystal is strained slightly along each independent direction, in the hybrid that relaxed it and its own magnetic order. Each cell's atoms are relaxed on a coarse k-mesh, and r²SCAN's change of stress on a fine one corrects for that, except in a magnetic or correlated insulator, or where a strain nearly closes r²SCAN's gap. The moduli are Hill's means at 0 K. The DFT code relaxes the crystal and each strained cell's atoms, and gives the stresses. Our own scripts combine them and fit the constants."}, "notes": ["The DFT code strained the relaxed crystal in B3LYP. Its stresses are corrected for a coarse k-mesh by runs of r²SCAN."], "values": {"bulk_modulus_in_GPa": 44, "shear_modulus_in_GPa": 41, "Young's_modulus_in_GPa": 94}, "structure": {"cell": {"a": 10.75}, "sites": [["Bi", "16c", 0.0915, 0.0915, 0.0915], ["Ge", "12a", 0.375, 0, 0.25], ["O", "48e", 0.0386, 0.1217, 0.6824]], "relaxed_in": "B3LYP", "starting_structure": "a measured one from the Crystallography Open Database"}, "notes_on_the_results": {"notes": ["Elastic constants in GPa (atoms relaxed under strains of about 1%): C₁₁ = 99.8, C₁₂ = 16.8, C₄₄ = 40.7.", "A polycrystal, by Hill's mean: bulk modulus 44.4 GPa, shear modulus 41.0 GPa, Young's modulus 94.1 GPa, Poisson's ratio 0.15.", "Held at the hybrid's lattice and not its own, and with its atoms relaxed, r²SCAN gives a bulk modulus of 35.6 GPa and a shear modulus of 39.4 GPa."]}, "run_times": {"this_calculation": ["r²SCAN relaxation in a fixed cell for the elastic constants, 3 runs (38 atoms, 32 k-points): from 95 s (7 steps) to 1.7 min (6 steps) on 16 vCPUs, summing to 4.9 min.", "B3LYP relaxation in a fixed cell for the elastic constants, 2 runs (38 atoms, 2×2×2 k-mesh): 4.5 min (4 steps) and 7.1 min (5 steps) on 16 vCPUs (AMD EPYC).", "r²SCAN single point for the elastic constants, 4 runs (38 atoms): from 25 s (2×2×2 k-mesh) to 67 s (32 k-points) on 4 vCPUs (Intel Xeon), summing to 3.0 min.", "Together these used 4.6 vCPU-hours."]}}